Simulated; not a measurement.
{"formula": "Sr3LaTa3O12", "space_group": "R3m", "property": "relaxed structure and formation energy", "method": {"name": "r²SCAN", "program": "dft", "known_error": "On oxides and halides in our tests, it missed measured formation enthalpies by 0.07 eV per atom and volumes by 1% on average. Its competing phases and elements may have used any of our builds. Put on one zero, their energies agreed within 0.13 meV per atom in nine of ten, but about one magnetic run in fifty ended in another state."}, "notes": ["A learned potential took the relaxation's first steps, and DFT finished it. No distortion of lower symmetry was looked for, except any that an order of spins or orbitals brings, so the crystal may be unstable against one.", "The values with spin–orbit coupling rest on a further run, with no atom moved. All the others leave it out.", "The hull is built from a list of measured and predicted phases of these elements, in the same method. Most of those were relaxed by a learned potential and then loosely by DFT, which in a few left the potential's cell as it was.", "In our tests the cohesive energies of 22 transition metals missed by 0.4 eV per atom on average, and a compound carries its elements' errors in proportion.", "A label such as Sr1 counts that element's sites, in the structure's order.", "Our list of phases has no other structure of this formula, so none was compared.", "The relaxed crystal is itself among the listed phases, one from the Materials Project.", "In a wide-gap oxide of Ti, V, Nb, Ta, Mo or W, the gap in r²SCAN is typically 0 to 15% below the measured edge of absorption, by our tests.", "With spin–orbit coupling a gap in r²SCAN is usually too narrow, so it needn't be nearer the real one than the gap without."], "values": {"formation_energy_eV_per_atom": -3.358, "energy_above_hull_meV_per_atom": 33, "cohesive_energy_eV_per_atom": 6.9, "band_gap_eV": 3.83, "gap_is_direct": true, "least_direct_gap_eV": 3.83, "density_g_per_cm3": 7.57, "volume_Å3_per_atom": 13.12, "magnetic_order": "none", "formation_energy_with_spin_orbit_eV_per_atom": -3.356, "band_gap_with_spin_orbit_eV": 3.71, "least_direct_gap_with_spin_orbit_eV": 3.71, "dimensions_of_bonding": 3, "is_polar": true, "nearest_neighbours_Å": {"Ta–O": 1.88, "La–O": 2.43, "Sr–O": 2.58}, "neighbours": {"Sr1 and Sr3": "12 O at 2.59 to 2.93 Å [SrO₁₂ cuboctahedron]", "Sr2": "12 O (3 at 2.58, 6 at 2.84 and 3 at 3.03 Å) [SrO₁₂ anticuboctahedron]", "La": "12 O (3 at 2.43, 6 at 2.87 and 3 at 3.21 Å) [LaO₁₂ anticuboctahedron]", "Ta1 and Ta3": "6 O at 1.89 to 2.09 Å [TaO₆ octahedron, uneven bonds, angles 84 to 99°]", "Ta2": "6 O (3 at 1.88 and 3 at 2.11 Å) [TaO₆ octahedron, uneven bonds, angles 84 to 99°]", "O1": "1 Ta at 1.89 Å, 1 La at 2.43 Å and 3 Sr (1 at 2.63 and 2 at 2.84 Å)", "O2": "2 Ta at 1.98 and 2.09 Å (176° apart) and 4 Sr (2 at 2.82, 1 at 2.93 and 1 at 3.03 Å)", "O3": "2 Ta at 1.97 and 2.11 Å (175° apart), 3 Sr (2 at 2.83 and 1 at 2.88 Å) and 1 La at 3.21 Å", "O4": "1 Ta at 1.88 Å, 2 Sr at 2.58 and 2.59 Å and 2 La at 2.87 Å"}, "shortest_distances_of_other_pairs_Å": {"Sr–Ta": 3.45, "La–Ta": 3.55, "Sr–La": 3.58}, "lowest_mixture_of_other_formulas": [{"formula": "Sr5Ta4O15", "space_group": "P-3c1", "share_of_atoms": 0.421, "formation_energy_eV_per_atom": -3.329, "structure_is_from": "the Materials Project"}, {"formula": "Sr2Ta2O7", "space_group": "Cmcm", "share_of_atoms": 0.386, "formation_energy_eV_per_atom": -3.331, "structure_is_from": "the Materials Project"}, {"formula": "La3TaO7", "space_group": "Cmcm", "share_of_atoms": 0.193, "formation_energy_eV_per_atom": -3.646, "structure_is_from": "the Materials Project"}], "energy_above_that_mixture_meV_per_atom": 33}, "structure": {"cell": {"a": 5.638, "c": 27.169}, "sites": [["Sr", "3a", 0, 0, 0], ["Sr", "3a", 0, 0, 0.1495], ["Sr", "3a", 0, 0, 0.5722], ["La", "3a", 0, 0, 0.4277], ["Ta", "3a", 0, 0, 0.2852], ["Ta", "3a", 0, 0, 0.7091], ["Ta", "3a", 0, 0, 0.8616], ["O", "9b", 0.1628, 0.8372, 0.4951], ["O", "9b", 0.1663, 0.8337, 0.9103], ["O", "9b", 0.1666, 0.8334, 0.3261], ["O", "9b", 0.1693, 0.8307, 0.7418]], "relaxed_in": "r²SCAN", "before_relaxation": {"source": "a calculated one from the Materials Project", "space_group": "R3m", "cell": {"a": 5.687, "c": 27.509}, "sites": [["Sr", "3a", 0, 0, 0], ["Sr", "3a", 0, 0, 0.1476], ["Sr", "3a", 0, 0, 0.5724], ["La", "3a", 0, 0, 0.43], ["Ta", "3a", 0, 0, 0.2858], ["Ta", "3a", 0, 0, 0.709], ["Ta", "3a", 0, 0, 0.8629], ["O", "9b", 0.1628, 0.8372, 0.4957], ["O", "9b", 0.1655, 0.8345, 0.9112], ["O", "9b", 0.1668, 0.8332, 0.3264], ["O", "9b", 0.1693, 0.8307, 0.7418]]}}, "notes_on_the_results": {"notes": ["Through its 12 O, Sr1 shares faces with 4 Sr, 3 La and 7 Ta, and corners with 9 Sr. Through its 12 O, Sr2 shares faces with 4 Sr, 3 La and 4 Ta, and corners with 9 Sr and 3 Ta. Through its 12 O, Sr3 shares faces with 6 Sr, 1 La and 7 Ta, and corners with 6 Sr and 3 La. Through its 12 O, La shares faces with 7 Sr and 4 Ta, and corners with 3 Sr, 6 La and 3 Ta. Through its 6 O, Ta1 shares faces with 7 Sr and 1 La, and corners with 6 Ta (Ta–O–Ta 175 to 176°). Through its 6 O, Ta2 shares faces with 4 Sr and 3 La, and corners with 3 Sr and 3 Ta (Ta–O–Ta 175°). Through its 6 O, Ta3 shares faces with 7 Sr, and corners with 3 La and 3 Ta (Ta–O–Ta 176°).", "The formation energy is relative to fcc Sr (ferromagnetic in r²SCAN, unlike the real metal; the moments lower that metal by about 8 meV per Sr atom), double hcp La, bcc Ta and O₂ molecules.", "No moments survive from a start with parallel spins.", "The band gap is direct, at Γ."]}, "run_times": {"relaxation_and_ground_state": ["The learned potential PET-MAD, first guess at the structure, which DFT may not use (19 atoms): 11 s on 4 vCPUs (AMD EPYC).", "r²SCAN single point, 3 runs (19 atoms): from 11 s (36 k-points) to 26 s (196 k-points) on 4 vCPUs (AMD EPYC), summing to 62 s.", "r²SCAN relaxation (19 atoms, 32 k-points, 5 steps): 15 s on 4 vCPUs (AMD EPYC).", "r²SCAN single point with band energies (19 atoms, 32 k-points, bands at 46 k-points): 13 s on 16 vCPUs (AMD EPYC).", "r²SCAN single point with band energies (19 atoms, 32 k-points, bands at 16 k-points): 16 s on 4 vCPUs (AMD EPYC).", "r²SCAN+SOC single point with band energies, 2 runs (19 atoms, 36 k-points): 15 s (bands at 9 k-points) and 28 s (with a search for the band edges over many further k-points) on 16 vCPUs (AMD EPYC).", "Together these used 22 vCPU-minutes."]}}